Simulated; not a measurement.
{"formula": "Cd4Te3Se", "space_group": "R3m", "property": "Seebeck coefficient against doping and temperature", "of": {"carriers": "electrons"}, "method": {"name": "Boltzmann equation at a constant relaxation time, on r²SCAN's bands with spin–orbit coupling and without rVV10", "program": "The DFT code and BoltzTraP2 26.3.1", "known_error": "In our tests on 18 doped crystals with gaps under 1 eV in r²SCAN, it missed 76 measured coefficients by 24 μV/K in the median, and nine in ten by under 100. Our checks add no k-points between the lines that a note describes, so a value can occasionally be off by several times what they show, above all where many bands cross near an edge, as in a supercell."}, "notes": ["Each mass is that of one parabolic band with as many electrons and the same conductivity or Seebeck coefficient. Those are of the electrons alone, and count the undoped crystal's own among them.", "The values without an axis are for grains of all orientations side by side.", "While one sign of carrier conducts, the coefficient depends on how the relaxation time changes with energy, and not on its length. The second set of values has scattering in proportion to the density of states, which in doped crystals missed measurements by more, nearly always falling short, and sometimes had the wrong sign.", "The highest power factor is sought among the dopings of 10¹⁷ to 10²¹ per cm³ that give the coefficient the carriers' own sign, and leave the Fermi level within 0.5 eV of the gap.", "Doping only moves the Fermi level in the static crystal's bands, which is crude at 10²¹ per cm³. Phonon drag and polarons are left out, and whether the crystal can be so doped or so heated isn't calculated.", "The remaining notes are on the crystal's structure and ground state.", "Without spin–orbit coupling, a narrow gap in r²SCAN+rVV10 of a compound of Sb, Te, Hg or Tl can be too wide as well as too narrow.", "With spin–orbit coupling a gap in r²SCAN+rVV10 is usually too narrow, so it needn't be nearer the real one than the gap without."], "caution": "Some of these results are doubtful; see the notes after them.", "values": {"net_doping_per_cm3": [1e+18, 1e+19, 1e+20, 1e+21], "seebeck_coefficient_microvolt_per_K": {"300 K": [-200, -68, -22, null], "600 K": [-293, -128, -44, null], "900 K": [-308, -177, -65, null]}, "seebeck_coefficient_with_scattering_by_density_of_states_microvolt_per_K": {"300 K": [-148, -29, 5, null], "600 K": [-229, -68, 4, null], "900 K": [-266, -105, -3, null]}, "seebeck_coefficient_by_axis_microvolt_per_K": {"a": {"300 K": [-201, -69, -26, null], "600 K": [-295, -130, -52, null], "900 K": [-300, -181, -76, null]}, "c": {"300 K": [-199, -67, -11, null], "600 K": [-291, -124, -21, null], "900 K": [-326, -167, -34, null]}}, "conductivity_over_relaxation_time_1e18_per_ohm_m_s": {"300 K": [0.26, 2.1, 11, null], "600 K": [0.22, 1.9, 11, null], "900 K": [0.24, 1.7, 11, null]}, "conductivity_over_relaxation_time_by_axis_1e18_per_ohm_m_s": {"a": {"300 K": [0.26, 2.1, 12, null], "600 K": [0.22, 1.9, 12, null], "900 K": [0.24, 1.8, 12, null]}, "c": {"300 K": [0.26, 2.1, 9.5, null], "600 K": [0.23, 1.9, 8.9, null], "900 K": [0.23, 1.7, 8.2, null]}}, "undoped_seebeck_coefficient_microvolt_per_K": {"300 K": -548, "600 K": -328, "900 K": -238}, "undoped_seebeck_coefficient_with_scattering_by_density_of_states_microvolt_per_K": {"300 K": -939, "600 K": -486, "900 K": -329}, "undoped_seebeck_coefficient_by_axis_microvolt_per_K": {"a": {"300 K": -379, "600 K": -247, "900 K": -188}, "c": {"300 K": -999, "600 K": -534, "900 K": -365}}, "undoped_conductivity_over_relaxation_time_1e18_per_ohm_m_s": {"300 K": 1.6e-05, "600 K": 0.01, "900 K": 0.11}, "undoped_conductivity_over_relaxation_time_by_axis_1e18_per_ohm_m_s": {"a": {"300 K": 1.7e-05, "600 K": 0.011, "900 K": 0.12}, "c": {"300 K": 1.3e-05, "600 K": 0.0086, "900 K": 0.096}}, "undoped_carriers_of_each_sign_per_cm3": {"300 K": 46000000000000.0, "600 K": 3.7e+16, "900 K": 4.8e+17}, "fermi_level_above_the_conduction_band_bottom_eV": {"300 K": [0.02, 0.15, 0.48, null], "600 K": [-0.04, 0.13, 0.47, null], "900 K": [-0.11, 0.09, 0.46, null]}, "conductivity_mass_in_electron_masses": {"300 K": [0.11, 0.14, 0.25, null], "600 K": [0.13, 0.15, 0.25, null], "900 K": [0.15, 0.16, 0.26, null]}, "seebeck_mass_in_electron_masses": {"300 K": [0.096, 0.11, 0.16, null], "600 K": [0.1, 0.11, 0.16, null], "900 K": [0.11, 0.12, 0.16, null]}, "highest_power_factor_over_relaxation_time_1e10_W_per_m_K2_s": {"300 K": 1.1, "600 K": 3.2, "900 K": 5.7}, "doping_at_that_power_factor_per_cm3": {"300 K": 3e+18, "600 K": 9e+18, "900 K": 2e+19}, "seebeck_coefficient_at_that_power_factor_microvolt_per_K": {"300 K": -132, "600 K": -132, "900 K": -132}, "gap_of_these_bands_eV": 0.56}, "structure": {"cell": {"a": 4.536, "c": 44.43}, "sites": [["Cd", "3a", 0, 0, 0], ["Cd", "3a", 0, 0, 0.2473], ["Cd", "3a", 0, 0, 0.4948], ["Cd", "3a", 0, 0, 0.7424], ["Te", "3a", 0, 0, 0.184], ["Te", "3a", 0, 0, 0.4315], ["Te", "3a", 0, 0, 0.9364], ["Se", "3a", 0, 0, 0.6829]], "relaxed_in": "r²SCAN+rVV10", "starting_structure": "a calculated one from the Alexandria database"}, "ground_state": {"method": "r²SCAN+rVV10", "program": "dft", "energy_above_hull_meV_per_atom": 14, "magnetic_order": "none"}, "notes_on_the_results": {"notes": ["The undoped crystal's own electrons and holes change the coefficient by 10 μV/K or more up to 10¹⁸ per cm³ at 900 K, and the second set's often at heavier doping and lower temperature too. Those values hang on the gap, and on giving electrons and holes the same relaxation time. r²SCAN usually makes a gap too narrow. HSE06 gives these bands a gap of 0.91 eV.", "The bands have a gap of 0.56 eV, against a gap of 0.82 eV without spin–orbit coupling.", "The sums count the calculated bands' states within 1.2 eV of the band edges, with BoltzTraP2's limit on the Fermi function's argument (fd._FD_XMAX) set to 60. For the second set, our script finds the mean squared velocity at each energy in bins of 0.005 meV, on up to eight randomly shifted k-meshes.", "BoltzTraP2 interpolated the bands from 261 k-points that symmetry leaves distinct, and misses further points near the edges by about 1 meV. The crystal's lattice planes lie up to 14.8 Å apart, so each k-point near a band edge was put on a line of 16 across the zone, at right angles to those planes. As a check, the sums were repeated with lines of half as many, and with a Fourier series that is smoother from one line to the next, each time with other random shifts. That changes the given tables of Seebeck coefficients and conductivities by 1% or less, with a coefficient's size taken as at least 86 μV/K and at most 500.", "The undoped values hang on the gap, and the coefficient above all on the assumption that electrons and holes have the same relaxation time. At 300 and 600 K they hold only for a perfect crystal, since a real one's defects can outnumber so few carriers.", "A null Seebeck coefficient at one doping is where the Fermi level would lie over 0.5 eV beyond the gap, which wasn't calculated.", "The remaining notes are on the crystal's structure and ground state.", "Another structure of this formula, one from the Materials Project in space group Pmm2, lies 6 meV per atom below the crystal."]}, "run_times": {"this_property": ["r²SCAN single point, 2 runs (8 atoms): 11 s (49 k-points) and 16 s (128 k-points) on 4 vCPUs (AMD EPYC).", "r²SCAN single point with band energies, 2 runs (8 atoms, 100 k-points): 12 s (bands at 3 k-points) and 24 s (bands at 59 k-points) on 4 vCPUs (AMD EPYC).", "r²SCAN+SOC single point with band energies, 5 runs (8 atoms, 100 k-points): from 23 s (bands at 20 k-points) to 2.7 min (bands at 193 k-points) on 16 vCPUs, summing to 4.3 min.", "BoltzTraP2, band interpolation and Boltzmann transport, 3 runs (8 atoms, 16 bands): from 15 s to 26 s (both of those: 261 irreducible k-points) on 4 vCPUs (AMD EPYC), summing to 62 s.", "Together these used 78 vCPU-minutes."]}}